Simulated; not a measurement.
{"formula": "Ni3B", "space_group": "Cmcm", "property": "plasma frequency and Fermi velocity", "method": {"name": "r²SCAN", "program": "The DFT code and BoltzTraP2 26.3.1", "known_error": "In our tests on 28 metals, its plasma frequencies missed the measured ones by 13% in the median and were mostly too high, most of all in the magnets Fe and FeSn, at 1.7 and 2.6 times the measured."}, "notes": ["BoltzTraP2 interpolated the bands from 3276 irreducible k-points. The sums over the Fermi surface are at 300 K, without spin–orbit coupling. The plasma frequency is Drude's, unscreened. All electrons are taken to have one mean free path λ, which isn't calculated. Correlations that make electrons heavier are left out."], "values": {"plasma_frequency_eV": 4.52, "rms_fermi_velocity_1e5_m_per_s": 3.41, "resistivity_times_mean_free_path_1e-16_ohm_m2": 8.58, "lowest_plasma_frequency_eV": 4.25, "highest_plasma_frequency_eV": 4.68, "resistivity_times_mean_free_path_along_best_axis_1e-16_ohm_m2": 8.17, "resistivity_times_mean_free_path_along_worst_axis_1e-16_ohm_m2": 9.41}, "structure": {"cell": {"a": 2.733, "b": 8.073, "c": 6.629}, "sites": [["Ni", "4c", 0, 0.0755, 0.25], ["Ni", "8f", 0, 0.3613, 0.0644], ["B", "4c", 0, 0.7612, 0.25]], "relaxed_in": "r²SCAN", "starting_structure": "a calculated one from the Alexandria database"}, "ground_state": {"method": "r²SCAN", "program": "dft", "energy_above_hull_meV_per_atom": 32, "magnetic_order": "none"}, "notes_on_the_results": {"notes": ["The plasma frequency is 4.68 eV along c, 4.62 along b and 4.25 along a, with a root mean square of 4.52. On their own k-mesh, these sums have 0.62 states per eV and atom at the Fermi level.", "The resistivity times λ is 8.17 × 10⁻¹⁶ Ω m² along b, 8.26 along c and 9.41 along a, with a harmonic mean of 8.58.", "The remaining notes are on the crystal's structure and ground state.", "The crystal lies 32 meV per atom above another structure of this formula, a measured one (COD 8102955) in space group Pnma."]}, "run_times": {"this_property": ["r²SCAN single point with band energies (8 atoms, 600 k-points, bands at 171 k-points): 22 s on 4 vCPUs (AMD EPYC).", "r²SCAN single point with band energies, 8 runs (8 atoms, 600 k-points): from 8 s (bands at 320 k-points) to 17 s (bands at 1,092 k-points) on 16 vCPUs (AMD EPYC), summing to 98 s.", "BoltzTraP2, band interpolation and Boltzmann transport, 3 runs (8 atoms, 7 bands): from 7 s (171 irreducible k-points) to 15 s (1,158 irreducible k-points) on 4 vCPUs (AMD EPYC), summing to 31 s.", "BoltzTraP2, band interpolation and Boltzmann transport (8 atoms, 7 bands, 3,276 irreducible k-points): 34 s on 32 vCPUs (AMD EPYC).", "Together these used 48 vCPU-minutes."]}}